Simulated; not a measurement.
{"formula": "ZnInGaO4", "crystal": "ordered InGaZnO4", "space_group": "R3m", "property": "how much a point defect lowers the lattice thermal conductivity", "of": {"defect": "As on O's site", "site": "3a (0, 0, 0.3548)", "charge": 5, "unpaired_electrons": 0, "masses_amu": {"As": 74.9, "O": 16.0}, "1e20_per_cm3_as_percent_of_the_atoms": 0.12}, "method": {"programs": "VASP 6.6.1, with our own scripts for the relaxations and force constants", "steps": ["The defect's spin and starting structure were taken from a separate search of ours in VASP, among several structures.", "The aim was to relax it in r²SCAN in supercells of 63 and 175 sites, and in HSE06 and PBEsol in 63, in a uniform background charge, and to take its force constants from moving the nearby atoms by ±0.02 Å, for its scattering of phonons. The runs have a cutoff of 420 eV and one k-point, away from Γ."], "sites_in_the_supercells": {"small": 63, "large": 175}}, "structure": {"host": {"cell_in_Å": {"r²SCAN": {"a": 3.317, "c": 25.809}, "HSE06": {"a": 3.313, "c": 25.837}, "PBEsol": {"a": 3.317, "c": 25.791}}, "sites_in_r²SCAN": [["Zn", "3a", 0.0, 0.0, -0.0004], ["In", "3a", 0.0, 0.0, 0.2153], ["Ga", "3a", 0.0, 0.0, 0.4313], ["O", "3a", 0.0, 0.0, 0.0973], ["O", "3a", 0.0, 0.0, 0.3548], ["O", "3a", 0.0, 0.0, 0.507], ["O", "3a", 0.0, 0.0, 0.9232]], "starting_structure": "a calculated one from the Materials Project"}}, "notes": ["VASP prints its BRMIX warning once in a charged cell's first, rough run, since that starts from neutral atoms' density. That one is harmless."], "run_times": ["r²SCAN relaxation in VASP, 3 runs (63 atoms): 738 to 1,547 s each on 16 vCPUs (AMD EPYC, Intel Xeon).", "r²SCAN force constants in VASP, 6 runs (63 atoms): 1,039 to 3,138 s each on 16 vCPUs (AMD EPYC, Intel Xeon).", "the change in the force constants, and the supercell's stability: 2 s on 4 vCPUs (AMD EPYC)."]}